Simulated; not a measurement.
{"formula": "BaSr3Sn2", "space_group": "Pmc2_1", "property": "Seebeck coefficient against doping and temperature", "of": {"carriers": "electrons"}, "method": {"name": "Boltzmann equation at a constant relaxation time, on r²SCAN's bands with spin–orbit coupling", "program": "The DFT code and BoltzTraP2 26.3.1", "known_error": "In our tests on 18 doped crystals with gaps under 1 eV in r²SCAN, it missed 76 measured coefficients by 24 μV/K in the median, and nine in ten by under 100. Our checks add no k-points between the lines that a note describes, so a value can occasionally be off by several times what they show, above all where many bands cross near an edge, as in a supercell."}, "notes": ["The undoped values hang on the gap, and the coefficient above all on the assumption that electrons and holes have the same relaxation time. At 300 K they hold only for a perfect crystal, since a real one's defects can outnumber so few carriers.", "Each mass is that of one parabolic band with as many electrons and the same conductivity or Seebeck coefficient. Those are of the electrons alone, and count the undoped crystal's own among them.", "The values without an axis are for grains of all orientations side by side.", "While one sign of carrier conducts, the coefficient depends on how the relaxation time changes with energy, and not on its length. The second set of values has scattering in proportion to the density of states, which in doped crystals missed measurements by more, nearly always falling short, and sometimes had the wrong sign.", "Doping only moves the Fermi level in the static crystal's bands, which is crude at 10²¹ per cm³. Phonon drag and polarons are left out, and whether the crystal can be so doped or so heated isn't calculated."], "caution": "Some of these results are doubtful; see the notes after them.", "values": {"net_doping_per_cm3": [1e+18, 1e+19, 1e+20, 1e+21], "seebeck_coefficient_microvolt_per_K": {"300 K": [-328, -149, -51, -36], "600 K": [-351, -245, -116, -67], "900 K": [-206, -268, -179, -91]}, "seebeck_coefficient_with_scattering_by_density_of_states_microvolt_per_K": {"300 K": [-273, -99, 5, -2], "600 K": [-335, -172, -18, 30], "900 K": [-248, -208, -60, 40]}, "seebeck_coefficient_by_axis_microvolt_per_K": {"a": {"300 K": [-326, -148, -47, -32], "600 K": [-352, -239, -104, -55], "900 K": [-210, -260, -162, -72]}, "b": {"300 K": [-336, -158, -65, -25], "600 K": [-416, -265, -138, -66], "900 K": [-322, -322, -203, -102]}, "c": {"300 K": [-328, -150, -56, -53], "600 K": [-292, -254, -141, -93], "900 K": [-112, -252, -217, -120]}}, "conductivity_over_relaxation_time_1e18_per_ohm_m_s": {"300 K": [0.13, 1.2, 8.1, 33], "600 K": [0.13, 0.97, 7.0, 31], "900 K": [0.56, 0.93, 5.6, 28]}, "conductivity_over_relaxation_time_by_axis_1e18_per_ohm_m_s": {"a": {"300 K": [0.27, 2.5, 17, 54], "600 K": [0.28, 2.0, 14, 50], "900 K": [1.1, 1.9, 11, 45]}, "b": {"300 K": [0.048, 0.46, 3.8, 19], "600 K": [0.054, 0.42, 3.5, 18], "900 K": [0.23, 0.43, 2.9, 17]}, "c": {"300 K": [0.057, 0.54, 3.7, 26], "600 K": [0.066, 0.45, 3.5, 24], "900 K": [0.34, 0.5, 3.1, 22]}}, "undoped_seebeck_coefficient_microvolt_per_K": {"300 K": -303, "600 K": -214, "900 K": -189}, "undoped_seebeck_coefficient_with_scattering_by_density_of_states_microvolt_per_K": {"300 K": -682, "600 K": -371, "900 K": -251}, "undoped_seebeck_coefficient_by_axis_microvolt_per_K": {"a": {"300 K": -314, "600 K": -232, "900 K": -196}, "b": {"300 K": -677, "600 K": -411, "900 K": -317}, "c": {"300 K": null, "600 K": null, "900 K": -85}}, "undoped_conductivity_over_relaxation_time_1e18_per_ohm_m_s": {"300 K": 0.0004, "600 K": 0.074, "900 K": 0.53}, "undoped_conductivity_over_relaxation_time_by_axis_1e18_per_ohm_m_s": {"a": {"300 K": 0.00085, "600 K": 0.15, "900 K": 1.1}, "b": {"300 K": 0.00012, "600 K": 0.026, "900 K": 0.22}, "c": {"300 K": 0.00022, "600 K": 0.043, "900 K": 0.33}}, "undoped_carriers_of_each_sign_per_cm3": {"300 K": 2200000000000000.0, "600 K": 5.5e+17, "900 K": 5.9e+18}, "fermi_level_above_the_conduction_band_bottom_eV": {"300 K": [-0.03, 0.05, 0.22, 0.43], "600 K": [-0.12, 0.0, 0.18, 0.42], "900 K": [-0.13, -0.07, 0.12, 0.39]}, "conductivity_mass_in_electron_masses": {"300 K": [0.22, 0.24, 0.35, 0.86], "600 K": [0.28, 0.29, 0.4, 0.91], "900 K": [0.39, 0.4, 0.51, 1.0]}, "seebeck_mass_in_electron_masses": {"300 K": [0.27, 0.28, 0.37, 1.2], "600 K": [0.32, 0.33, 0.47, 1.1], "900 K": [0.44, 0.45, 0.58, 1.1]}, "highest_power_factor_over_relaxation_time_1e10_W_per_m_K2_s": {"300 K": 5.0, "600 K": 15, "900 K": 25}, "doping_at_that_power_factor_per_cm3": {"300 K": 5e+20, "600 K": 6e+20, "900 K": 6e+20}, "seebeck_coefficient_at_that_power_factor_microvolt_per_K": {"300 K": -47, "600 K": -80, "900 K": -112}, "with_a_coefficient_of_at_least_100_microvolt_per_K": {"highest_power_factor_over_relaxation_time_1e10_W_per_m_K2_s": {"300 K": 2.6, "600 K": 12}, "doping_at_that_power_factor_per_cm3": {"300 K": 1e+19, "600 K": 2e+20}, "seebeck_coefficient_at_that_power_factor_microvolt_per_K": {"300 K": -137, "600 K": -100}}, "gap_of_these_bands_eV": 0.43}, "structure": {"cell": {"a": 5.43, "b": 10.134, "c": 8.721}, "sites": [["Ba", "2a", 0, 0.07, 0], ["Sr", "2a", 0, 0.3279, 0.3704], ["Sr", "2b", 0.5, 0.178, 0.6709], ["Sr", "2b", 0.5, 0.4281, 0.0436], ["Sn", "2a", 0, 0.358, 0.7614], ["Sn", "2b", 0.5, 0.147, 0.2781]], "relaxed_in": "r²SCAN", "starting_structure": "a calculated one from the Alexandria database"}, "ground_state": {"method": "r²SCAN", "program": "dft", "energy_above_hull_meV_per_atom": 4, "magnetic_order": "none"}, "notes_on_the_results": {"notes": ["The undoped crystal's own electrons and holes change the coefficient by 10 μV/K or more up to 10¹⁸ per cm³ at 600 K and up to 10¹⁹ at 900 K, and the second set's often at heavier doping and lower temperature too. Those values hang on the gap, and on giving electrons and holes the same relaxation time. r²SCAN usually makes a gap too narrow.", "The bands have a gap of 0.43 eV, against a gap of 0.45 eV without spin–orbit coupling.", "Within 0.3 eV of their bottom, the conduction bands have minima at Γ (one valley) and at the zone-boundary point k = (0.5, 0.5, 0) (one valley, 0.26 eV higher). Here k is in the reciprocal axes of the conventional cell. Valleys with a barrier of under 15 meV between them count as one. Where two bands cross, the interpolation can make the crossing look like a valley.", "The sums count the calculated bands' states within 1.2 eV of the band edges, with BoltzTraP2's limit on the Fermi function's argument (fd._FD_XMAX) set to 60. For the second set, our script finds the mean squared velocity at each energy in bins of 0.005 meV, on up to eight randomly shifted k-meshes.", "BoltzTraP2 interpolated the bands from 337 k-points that symmetry leaves distinct, and misses further points near the edges by about 4 meV. The crystal's lattice planes lie up to 10.1 Å apart, so each k-point near a band edge was put on a line of 12 across the zone, at right angles to those planes. As a check, the sums were repeated with lines of half as many, and with a Fourier series that is smoother from one line to the next, each time with other random shifts. That changes the given tables of Seebeck coefficients and conductivities by 4% or less, with a coefficient's size taken as at least 86 μV/K and at most 500. Any that it changes by over 5%, or doesn't give, is null, as is an axis's coefficient wherever its conductivity is. So is any mass or power factor that rests on one, or itself changes by over 10%, or whose best doping isn't settled.", "The highest power factor is sought among the dopings of 10¹⁷ to 10²¹ per cm³ that give the coefficient the carriers' own sign, and leave the Fermi level within 0.5 eV of the gap. At 300 and 600 K its coefficient is under 100 μV/K in size, so the carriers' own conduction of heat would leave a poor thermoelectric.", "The remaining notes are on the crystal's structure and ground state.", "In r²SCAN, a gap as narrow as this crystal's is often half the real one, or less."]}, "run_times": {"this_property": ["r²SCAN+SOC single point with band energies, 4 runs (12 atoms, 54 k-points): from 30 s (bands at 16 k-points) to 91 s (bands at 54 k-points) on 16 vCPUs (AMD EPYC), summing to 3.4 min.", "r²SCAN+SOC single point with band energies (12 atoms, 54 k-points, bands at 250 k-points): 12 min on 16 vCPUs (Intel Xeon).", "BoltzTraP2, band interpolation and Boltzmann transport, 3 runs (12 atoms, 34 bands): from 22 s (337 irreducible k-points) to 40 s (211 irreducible k-points) on 4 vCPUs (AMD EPYC), summing to 1.7 min.", "BoltzTraP2, band interpolation and search for valleys (12 atoms, 34 bands, 93 irreducible k-points): 7 s on 4 vCPUs (AMD EPYC).", "Together these used 4.2 vCPU-hours."]}}